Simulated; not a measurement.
{"formula": "Bi2O2(SO4)", "space_group": "C2/c", "property": "point defect", "of": {"defect": "Mg on Bi's site"}, "method": {"name": "r²SCAN supercell at one k-point, searched from several starting structures in PBEsol, corrected for its size, and set against HSE06's band edges", "program": "VASP 6.6.1, with our DFT code for the band edges and the permittivity, and pydefect 0.10.1 for the correction", "known_error": "Twenty-four acceptors' levels were 0.26 eV from measured ones on average, and mostly too deep; formation energies were 0.5 eV off for Schottky and Frenkel pairs, nearly all in halides, and a like calculation of neutral oxygen vacancies was 0.8 eV off."}, "notes": ["Charges from +3 to −1 were calculated, in a supercell of 90 atoms whose images lie 9.5 Å apart. There, at one mean-value k-point, away from Γ, VASP relaxed 13 defect structures with PBEsol, and then, with r²SCAN, the best at each charge that the defect held. A relaxation stops, often at its first step in the second functional, once it is predicted to gain under 4 meV more in the first or 8 meV in the second, and that gain is counted. One that runs out of steps may have up to 50 meV left. The size correction (after Kumagai and Oba) uses a static permittivity of 23 to 59 by axis.", "The remaining notes are on the crystal's structure and ground state.", "With spin–orbit coupling a gap in r²SCAN is usually too narrow, so it needn't be nearer the real one than the gap without."], "caution": "Some of these results are doubtful; see the notes after them.", "values": {"host_band_gap_eV": 4.04, "stable_charges": null, "transition_levels": [{"charges": "+2/+1", "above_valence_band_eV": null, "below_conduction_band_eV": null}, {"charges": "+1/-1", "above_valence_band_eV": null, "below_conduction_band_eV": null}], "formation_energy_with_fermi_level_at_valence_band_top_eV": {"+3": 1.6, "+2": 0.63, "+1": null, "-1": 2.64}, "formation_energy_with_fermi_level_in_mid_gap_eV": 0.62, "growth_for_these_energies": {"favours_the_defect": "most", "chemical_potentials_from_elements_at_0_K_eV": {"Mg": -5.2, "Bi": -1.79}, "in_equilibrium_with": ["O₂ gas at 1000 K and 1 bar", "solid MgSO₄ from the Materials Project", "solid Bi₆MgO₈(SO₄)₂ (structure by analogy)"]}, "unpaired_electrons": {"+2": 1, "+1": 0, "-1": 0}}, "structure": {"cell": {"a": 14.227, "b": 4.229, "c": 8.191, "beta": 106.66}, "sites": [["Bi", "8f", 0.1678, -0.0115, 0.0833], ["S", "4e", 0, 0.4499, 0.25], ["O", "8f", 0.0084, 0.246, 0.4006], ["O", "8f", 0.09, 0.3561, 0.7826], ["O", "8f", 0.248, 0.4735, 0.622]], "relaxed_in": "r²SCAN", "starting_structure": "a calculated one from the Open Quantum Materials Database"}, "ground_state": {"method": "r²SCAN", "program": "our DFT code", "energy_above_hull_meV_per_atom": 0, "magnetic_order": "none"}, "notes_on_the_results": {"notes": ["Aligned by the mean electrostatic potential, HSE06's valence-band top lies 0.52 eV below r²SCAN's, and its conduction-band bottom 0.19 eV above r²SCAN's, whose gap is 3.32 eV with the supercell's settings. These values leave out spin–orbit coupling, which narrows the ground state's gap by 0.65 eV. Unless it is said below, a deep level stays put while those edges move, so its depth changes by that edge's shift.", "At a charge of −1, it has 5 O at 2.04 to 2.16 Å, where Bi had 6 O at 2.24 to 2.65 Å (of which 2 O are now 2.77 to 3.16 Å away), and lies 0.6 Å off the site, and 2 O atoms have moved 0.7 to 0.8 Å towards the defect's site. At a charge of +2, with one unpaired electron and 88% of the atoms' spin on two O, it has 6 O at 1.99 to 2.35 Å, where Bi had 6 O at 2.24 to 2.65 Å (of which 1 O is now 3.29 Å away), and lies 0.8 Å off the site, and one O atom has moved 1.3 Å towards the defect's site.", "These further numbers aren't settled. By r²SCAN's own states, at +3, +2, +1 and −1, (+2/−1) lies 0.67 eV above the valence-band top. At a charge of 0 the search for a trapped hole found one that is bound by 0.45 eV, but only 22% of it lies on its leading atom. The distortion that traps the hole costs 0.78 eV, so that its light would peak at 2.80 eV.", "The closed shell at a charge of +1 came out unstable beside a stable open one, from whose structure it wasn't started. So a lower form or spin of it may have been missed, and its energy and levels aren't settled. A charge of 0 may be stable too, since there is only a bound on its energy.", "These numbers aren't settled, and are only for information. The charges that came out stable are +2 and −1. With the Fermi level at the valence-band top, the formation energy came out at 1.53 eV at a charge of +1. Counted from the valence-band top, the runs put the level (+2/−1) at 0.67 eV.", "O₂ is taken as no richer than at 1000 K and 1 bar, and all else is at 0 K. With the Fermi level less than 1.39 eV below the conduction-band bottom its energy is below zero, so it would form until it had pushed the Fermi level back.", "At a charge of +3, where it isn't stable, the last carriers may be the band's own, which only so small a cell holds near the defect. Its structure at a charge of +1 isn't described here, and may differ by bonds that are broken or made. Places off the site weren't searched at a charge of −1, and so small an ion may lie lower at one. Only the nearest neighbours are listed, so longer bonds may be left out. In such a compound of Bi, HSE06's gap may be too wide as well as too narrow, and the levels' depths err with it. The edges' error also passes into the formation energies of charged states, and of those with a shallow or localised carrier.", "The remaining notes are on the crystal's structure and ground state.", "Without spin–orbit coupling, a wide gap in r²SCAN of an oxide of Bi is typically within about 10% of the measured edge of absorption."]}, "run_times": {"this_property": ["Our DFT code, r²SCAN single point (18 atoms, 36 k-points): 14 s on 4 vCPUs (Intel Xeon Platinum 8259CL).", "Our DFT code, HSE06 single point with band energies (18 atoms, 25 k-points, bands at 5 k-points): 57 s on 16 vCPUs (AMD EPYC).", "Our DFT code, r²SCAN single point with band energies (18 atoms, 80 k-points, bands at 4 k-points): 14 s on 4 vCPUs (AMD EPYC).", "Our DFT code, r²SCAN DFPT Γ-point phonons, permittivity and Born charges with their ground state (18 atoms, 36 k-points, further k-points of its own for the field's response): 30 s on 16 vCPUs (AMD EPYC).", "Our DFT code, r²SCAN DFPT Γ-point phonons with their ground state (18 atoms, 144 k-points): 60 s on 16 vCPUs (AMD EPYC).", "pydefect, finite-size charge corrections, 23 runs: 2 to 7 s each on 4 vCPUs, summing to 76 s.", "Its runs, timed or not, include those on the perfect crystal, and any on an element, but not those behind its hull of competing phases."]}}